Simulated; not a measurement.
{"material": "Al0.75Sc0.25N with Ca on 4.17% of the cation sites and Si on 4.17% of the cation sites, stress-free", "series": ["Wurtzites with 2 Ca on cation sites and 2 Si on cation sites, in a cell of 48 formula units, stress-free: the host changes", "Al0.75Sc0.25N with 2 X on cation sites and 2 Si on cation sites, in a cell of 48 formula units, stress-free: the element X changes", "Al0.75Sc0.25N with 2 Ca on cation sites and 2 X on cation sites, in a cell of 48 formula units, stress-free: the element X changes", "Al0.75Sc0.25N with n Ca on cation sites and n Si on cation sites, in a cell of 48 formula units, stress-free: the number n changes"], "method": "Plane-wave PAW DFT in our DFT code, with static nuclei, in a neutral periodic cell of 48 formula units, Al32Sc12Si2Ca2N48. Structures were searched with the learned potential PET-MAD, which also proposed the steps, and relaxed on r²SCAN+rVV10's forces at the k-point (¼, ¼, ¼). Values in r²SCAN, PBEsol and LDA are each relaxed again in that functional, on its own lattice, and HSE06's are single points on the r²SCAN+rVV10 structures. Energies, gaps and charges are taken on four k-points that include Γ, after a search for lower electronic states, which also tries spin in the main method, and in the others if the gap is narrow. A gap is between the last filled and the first empty level there, a defect's included. The smooth cutoff is centred at 570 eV, or 510 eV in HSE06. The cell's size and c/a are free, and it keeps its hexagonal shape. The cations are in one fixed quasi-random arrangement. VASP 6.6.1 repeated the r²SCAN+rVV10 points at (¼, ¼, ¼) and 600 eV. Coordinations are Hoppe's effective ones, with their weighted bond lengths. The dopants' and vacancies' sites aren't searched again in the reversed state, so it can differ in energy. Uniform reversal is a climbing elastic band on which the columns of atoms along c are held in step. The atoms are otherwise free. A barrier is its top over the starting state. That top wasn't tested for a second unstable direction, so a lower way may lie beside it. The polarisation is half the charge that a reversal moves along c, by Berry phases. Those phases, and the images' and the reversed state's energies, are at (¼, ¼, ¼). The steepest slope is the field along c at which the band's own path would run downhill throughout. Nothing is relaxed in a field, so it only estimates the intrinsic coercive field. Real films switch by nuclei and moving walls, at lower fields. The free path holds no atoms, and its barrier depends on the cell's size. It was searched with PET-MAD, on which its way between the saddles rests. The other methods have only the saddle that is highest in the main one.", "known_errors": ["The checks against measurements give mean differences, for r²SCAN+rVV10 unless another method is named. Our marks were set beforehand. A value's is in brackets, and changes between compositions or stresses have to be within 50% of their size, with 80% going the right way.", "The polarisation, against the remanent one of AlScN, AlBN, AlYN, AlGdN, GaScN and ZnMgO films: 7% off on 15 values (mark 10%); the changes are 37% off; 6 of 6 go the right way. This met our marks.", "The steepest slope of a uniform reversal's energy against its polarisation, in stress-free cells, against alloy films' coercive fields: 4.0 times as large on 9 values (mark 50%). This missed our marks. In clamped AlScN it's 6 times. Films switch by nuclei and moving walls.", "That slope's relative changes, against those of coercive fields: the changes are 39% off; 12 of 14 go the right way. This met our marks.", "Barriers have no measured values. Other dopants weren't checked, nor the effects of vacancies.", "VASP's r²SCAN+rVV10 differs by 1% on 6 barriers (of 228 meV per formula unit on average).", "In undoped crystals, on 24 barriers (of 409 meV per formula unit on average), the differences from the RPA are 3% for r²SCAN+rVV10, 4% for r²SCAN, 8% for PBEsol, 4% for LDA and 2% for HSE06.", "The free path is searched twice, the second time harder, and the lower sound one is kept. ", "Our DFT code warns that the Berry phases' mesh is coarse, but 2×2×4 k-points changed 7 polarisations by 0.2% at most.", "Another quasi-random arrangement of the dopants changed 12 uniform barriers by 4% on average, and 19 meV per formula unit at most."], "starting_state": {"r²SCAN+rVV10": {"a_A": 3.239, "c_A": 5.019, "c_over_a": 1.549, "mean_u": 0.3918, "least_and_most_buckling_of_a_column_A": [0.32, 0.68], "volume_per_cation_site_A3": 22.8, "by_element": {"Al": {"coordination": 3.9, "bond_A": 1.902, "bader_charge_e": 2.49}, "Si": {"coordination": 3.9, "bond_A": 1.778, "bader_charge_e": 3.14}, "Sc": {"coordination": 4.0, "bond_A": 2.078, "bader_charge_e": 1.88}, "Ca": {"coordination": 4.1, "bond_A": 2.251, "bader_charge_e": 1.43}, "N": {"coordination": 3.7, "bond_A": 1.926, "bader_charge_e": -2.32}}}, "gap_eV": {"r²SCAN+rVV10": 3.31, "HSE06": 4.22}}, "uniform_reversal": {"by the layered hexagonal structure": {"motion": "Each buckled layer flattens, and buckles the other way.", "barrier_meV_per_formula_unit": {"r²SCAN+rVV10": 137.8, "r²SCAN": 147.4, "PBEsol": 102.7, "LDA": 96.6, "HSE06": 136.4, "r²SCAN+rVV10 in VASP": 136.9}, "polarisation_uC_per_cm2": {"r²SCAN+rVV10": 115.0, "r²SCAN": 115.4, "PBEsol": 113.8, "LDA": 114.7}, "steepest_slope_as_a_field_there_and_back_MV_per_cm": {"r²SCAN+rVV10": [19.5, 17.2], "r²SCAN": [20.7, 18.3], "PBEsol": [15.3, 13.4], "LDA": [14.9, 12.9]}, "reversed_state's_energy_meV_per_formula_unit": {"r²SCAN+rVV10": 16.8, "r²SCAN": 16.6, "PBEsol": 15.0, "LDA": 15.6}, "r²SCAN+rVV10": {"anions'_mean_travel_against_the_cations_A": 1.084, "effective_charge_of_an_anion_over_that_travel_e": -3.02, "images": {"charge_switched_uC_per_cm2": [0.0, 7.2, 17.7, 33.1, 56.0, 87.1, 119.4, 146.0, 175.3, 197.0, 212.0, 222.4, 230.0], "energy_meV_per_formula_unit": [0.0, 9.2, 36.2, 77.3, 118.3, 134.4, 133.1, 137.3, 121.2, 84.2, 48.4, 25.2, 16.8], "largest_force_left_eV_per_A": 0.04}}, "top": {"r²SCAN+rVV10": {"a_A": 3.397, "c_A": 4.35, "c_over_a": 1.281, "mean_u": 0.5264, "least_and_most_buckling_of_a_column_A": [-0.15, -0.08], "volume_per_cation_site_A3": 21.74, "by_element": {"Al": {"coordination": 4.3, "bond_A": 1.949, "bader_charge_e": 2.51}, "Si": {"coordination": 4.0, "bond_A": 1.827, "bader_charge_e": 3.1}, "Sc": {"coordination": 4.7, "bond_A": 2.108, "bader_charge_e": 1.88}, "Ca": {"coordination": 4.8, "bond_A": 2.239, "bader_charge_e": 1.4}, "N": {"coordination": 4.1, "bond_A": 1.977, "bader_charge_e": -2.33}}}, "gap_eV": {"r²SCAN+rVV10": 2.29, "HSE06": 3.14}}}}, "lowest_free_path_found": {"search": "PET-MAD relaxed 10 paths, towards 1 reversed state. The one that was kept, by its r²SCAN+rVV10 top, began as the route by the layered hexagonal structure, taken by single columns. It has 19 high summits in PET-MAD, of which r²SCAN+rVV10 refined 2.", "barrier_meV_per_formula_unit": {"r²SCAN+rVV10": 75.7, "r²SCAN": 73.1, "PBEsol": 71.5, "LDA": 74.1, "HSE06": 72.9, "r²SCAN+rVV10 in VASP": 76.3}, "r²SCAN+rVV10": {"barrier_eV_per_cell": 3.63, "barrier_over_the_lowest_uniform_one": 0.55, "columns_at_the_top": {"under a fifth of the way": 7, "on their way": 1, "over four fifths of the way": 16}}, "top": {"r²SCAN+rVV10": {"a_A": 3.256, "c_A": 5.035, "c_over_a": 1.546, "mean_u": 0.5391, "least_and_most_buckling_of_a_column_A": [-0.64, 0.68], "volume_per_cation_site_A3": 23.11, "by_element": {"Al": {"coordination": 3.9, "bond_A": 1.899, "bader_charge_e": 2.49}, "Si": {"coordination": 3.9, "bond_A": 1.773, "bader_charge_e": 3.15}, "Sc": {"coordination": 3.9, "bond_A": 2.073, "bader_charge_e": 1.88}, "Ca": {"coordination": 4.1, "bond_A": 2.269, "bader_charge_e": 1.43}, "N": {"coordination": 3.6, "bond_A": 1.923, "bader_charge_e": -2.32}}}, "gap_eV": {"r²SCAN+rVV10": 3.13, "HSE06": 4.01}}}, "changes": {"from": "AlN with Sc on 25% of the cation sites, stress-free", "the barrier to uniform reversal by the layered hexagonal structure, in meV per formula unit": {"r²SCAN+rVV10": 20.4, "r²SCAN": 20.6, "PBEsol": 17.3, "LDA": 16.8, "HSE06": 21.1, "methods_agree_on_the_sign": "yes"}, "the barrier on the lowest free path found, in meV per formula unit": {"r²SCAN+rVV10": 0.5, "r²SCAN": -0.1, "PBEsol": 0.1, "LDA": 0.7, "HSE06": 0.6, "methods_agree_on_the_sign": "too close to tell"}, "the polarisation that reverses by the layered hexagonal structure, in μC/cm²": {"r²SCAN+rVV10": -1.9, "r²SCAN": -1.9, "PBEsol": -1.8, "LDA": -1.9, "methods_agree_on_the_sign": "yes"}}, "r²SCAN+rVV10_structure_at_the_top_by_the_layered_hexagonal_structure": {"cell_A": [[10.192, 0.0, 0.0], [0.0, 11.768, 0.0], [0.0, 0.0, 8.701]], "fractional_positions": {"Al": "0.9987 0.0038 0.9625; 0.1572 0.2528 0.9729; 0.9998 0.1619 0.2159; 0.1659 0.4073 0.2150; 0.9977 0.0028 0.4688; 0.1591 0.2483 0.4592; 0.9985 0.1688 0.7152; 0.9998 0.4920 0.9667; 0.1617 0.9234 0.2195; 0.9995 0.4949 0.4643; 0.1612 0.7532 0.4631; 0.9938 0.6668 0.7134; 0.1584 0.9185 0.7117; 0.3298 0.1703 0.2158; 0.4975 0.4144 0.2135; 0.5051 0.2496 0.4619; 0.3240 0.4948 0.9653; 0.5036 0.7529 0.9554; 0.5019 0.9217 0.2174; 0.5046 0.7549 0.4758; 0.5058 0.9189 0.7144; 0.8422 0.2448 0.9626; 0.6717 0.1630 0.2219; 0.6708 0.0006 0.4653; 0.8361 0.2423 0.4701; 0.6717 0.1650 0.7110; 0.8345 0.7564 0.9566; 0.8376 0.9239 0.2236; 0.6703 0.4999 0.4669; 0.8337 0.7568 0.4739; 0.6763 0.6745 0.7102; 0.8374 0.9218 0.7083", "Si": "0.1537 0.4102 0.7139; 0.8398 0.4115 0.7057", "Sc": "0.1569 0.7517 0.9693; 0.3277 0.9994 0.9685; 0.5040 0.2480 0.9776; 0.3330 0.9991 0.4674; 0.3282 0.1734 0.7181; 0.5056 0.4158 0.7215; 0.3379 0.6690 0.2190; 0.3280 0.4923 0.4671; 0.3289 0.6694 0.7165; 0.6749 0.9957 0.9697; 0.8346 0.4033 0.2232; 0.6657 0.6773 0.2213", "Ca": "0.9938 0.6635 0.2187; 0.6780 0.5057 0.9692", "N": "0.0008 0.0042 0.2338; 0.1618 0.2463 0.2269; 0.0021 0.1649 0.4843; 0.1511 0.4054 0.4910; 0.9991 0.0064 0.7268; 0.1490 0.2624 0.7347; 0.0002 0.1645 0.9762; 0.1614 0.4156 0.9713; 0.0101 0.4789 0.2367; 0.1748 0.7669 0.2336; 0.9996 0.6599 0.4944; 0.1526 0.9150 0.4810; 0.9981 0.4842 0.7224; 0.1533 0.7572 0.7248; 0.9812 0.6534 0.9551; 0.1518 0.9235 0.9806; 0.3330 0.0055 0.2283; 0.5032 0.2462 0.2343; 0.3300 0.1815 0.4744; 0.5091 0.4112 0.4807; 0.3308 0.9926 0.7254; 0.5131 0.2431 0.7279; 0.3186 0.1758 0.9842; 0.4828 0.4183 0.9809; 0.3272 0.4834 0.2273; 0.4985 0.7667 0.2398; 0.3329 0.6737 0.4791; 0.5129 0.9172 0.4837; 0.3044 0.4859 0.7309; 0.5107 0.7556 0.7211; 0.3431 0.6608 0.9738; 0.4987 0.9099 0.9784; 0.6673 0.0021 0.2344; 0.8367 0.2309 0.2402; 0.6683 0.1651 0.4799; 0.8372 0.4093 0.4888; 0.6720 0.0021 0.7237; 0.8347 0.2554 0.7190; 0.6852 0.1699 0.9827; 0.8564 0.3986 0.9695; 0.6577 0.4948 0.2457; 0.8251 0.7716 0.2450; 0.6676 0.6674 0.4877; 0.8355 0.9247 0.4820; 0.6968 0.5006 0.7114; 0.8362 0.7590 0.7151; 0.6699 0.6933 0.9702; 0.8508 0.9135 0.9799"}}, "run_times": ["one route's r²SCAN+rVV10 relaxations and elastic bands in our DFT code, with starts and steps from PET-MAD (96 atoms): 621 s on 8 vCPUs (AMD EPYC 9755).", "a search for paths with PET-MAD, and its r²SCAN+rVV10 saddles in our DFT code, 2 runs (96 atoms): 2,119 to 5,791 s each on 16 vCPUs (Intel Xeon 6975P-C).", "r²SCAN+rVV10 single points in our DFT code, with a search for lower electronic states and Bader charges (96 atoms): 609 s on 8 vCPUs (AMD EPYC 9755).", "the phases, bands and saddle relaxed again in r²SCAN, in our DFT code, with steps from PET-MAD (96 atoms): 587 s on 8 vCPUs (AMD EPYC 9755).", "r²SCAN single points in our DFT code, with a search for lower electronic states (96 atoms): 288 s on 8 vCPUs (AMD EPYC 9755).", "the phases, bands and saddle relaxed again in PBEsol, in our DFT code, with steps from PET-MAD (96 atoms): 352 s on 8 vCPUs (AMD EPYC 9755).", "PBEsol single points in our DFT code, with a search for lower electronic states (96 atoms): 64 s on 8 vCPUs (AMD EPYC 9755).", "the phases, bands and saddle relaxed again in LDA, in our DFT code, with steps from PET-MAD (96 atoms): 368 s on 8 vCPUs (AMD EPYC 9755).", "LDA single points in our DFT code, with a search for lower electronic states (96 atoms): 69 s on 8 vCPUs (AMD EPYC 9755).", "HSE06 single points in our DFT code, with a search for lower electronic states (96 atoms): 45 s on one H100.", "r²SCAN+rVV10 single points in our DFT code, with a search for lower electronic states and Berry phases (96 atoms): 430 s on 8 vCPUs (AMD EPYC 9755).", "r²SCAN single points in our DFT code, with a search for lower electronic states and Berry phases (96 atoms): 431 s on 8 vCPUs (AMD EPYC 9755).", "PBEsol single points in our DFT code, with a search for lower electronic states and Berry phases (96 atoms): 107 s on 8 vCPUs (AMD EPYC 9755).", "LDA single points in our DFT code, with a search for lower electronic states and Berry phases (96 atoms): 106 s on 8 vCPUs (AMD EPYC 9755)."]}